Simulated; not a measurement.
{"formula": "LaOs4Sb12", "space_group": "Im-3", "property": "the elastic constants, and the bulk, shear and Young's moduli, in a hybrid", "method": {"name": "small strains in a hybrid, starting from the crystal as relaxed in HSEsol", "program": "dft", "run_in": "HSEsol", "in_general": "The crystal is strained slightly along each independent direction, in the hybrid that relaxed it and its own magnetic order. Each cell's atoms are relaxed on a coarse k-mesh, and r²SCAN's change of stress on a fine one corrects for that, except in a magnetic or correlated insulator, or where a strain nearly closes r²SCAN's gap. The moduli are Hill's means at 0 K. The DFT code relaxes the crystal and each strained cell's atoms, and gives the stresses. Our own scripts combine them and fit the constants.", "caveats": ["Those differ slightly, which adds to the error of any difference between the runs, and can by itself fail a check."]}, "structure": {"cell": {"a": 9.245}, "sites": [["La", "2a", 0, 0, 0], ["Os", "8c", 0.25, 0.25, 0.25], ["Sb", "24g", 0, 0.1567, 0.3405]], "relaxed_in": "HSEsol", "starting_structure": "a calculated one from the Materials Project"}, "values": {"bulk_modulus_in_GPa": 125, "shear_modulus_in_GPa": 68, "Young's_modulus_in_GPa": 173}, "notes_on_the_results": {"notes": ["The DFT code strained the relaxed crystal in HSEsol. Its largest moment is 0.09 μB. Its stresses are corrected for a coarse k-mesh by runs of r²SCAN. r²SCAN has next to no gap there, so a second coarse mesh checks that correction.", "Elastic constants in GPa (atoms relaxed under strains of about 2%): C₁₁ = 254, C₁₂ = 61.2, C₄₄ = 53.6.", "A polycrystal, by Hill's mean: bulk modulus 125 GPa, shear modulus 67.9 GPa, Young's modulus 173 GPa, Poisson's ratio 0.27.", "With 27 k-points on the coarse mesh in place of 8, the bulk and shear moduli are 125 and 67.6 GPa, and single strains' stiffnesses move by up to 1%.", "Held at HSEsol's lattice and not its own, and with its atoms relaxed, r²SCAN gives a bulk modulus of 133 GPa and a shear modulus of 65.9 GPa."], "on_the_method": {"caveats": ["The DFT code strained the relaxed crystal in HSEsol. Its largest moment is 0.09 μB. Its stresses are corrected for a coarse k-mesh by runs of r²SCAN.", "With 27 k-points on the coarse mesh in place of 8, the bulk and shear moduli are 125 and 67.6 GPa, and single strains' stiffnesses move by up to 1%."]}}, "run_times": {"this_calculation": ["r²SCAN relaxation in a fixed cell for the elastic constants, 6 runs (17 atoms, 7×7×7 k-mesh, spin-polarised): from 2.3 min (4 steps) to 12 min (5 steps) on 16 vCPUs, summing to 43 min.", "HSEsol relaxation in a fixed cell for the elastic constants, 6 runs (17 atoms, 2×2×2 k-mesh, spin-polarised): from 6.3 min to 9.8 min (both of those: 4 steps) on 16 vCPUs, summing to 46 min.", "r²SCAN single point for the elastic constants, 5 runs (17 atoms): from 6 s (2×2×2 k-mesh) to 10 s (3×3×3 k-mesh) on 4 vCPUs (AMD EPYC), summing to 42 s.", "r²SCAN single point for the elastic constants, 3 runs (17 atoms, 7×7×7 k-mesh): 7 to 76 s each on 16 vCPUs, summing to 1.8 min.", "HSEsol single point for the elastic constants, 2 runs (17 atoms, 3×3×3 k-mesh): 3.1 to 6.1 min each on 16 vCPUs (Intel Xeon).", "Together these used 27 vCPU-hours."]}}